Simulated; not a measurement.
{"material": "amorphous Si₀.₉B₀.₁O₁.₄₂N₀.₃₅ on GaN", "family": "amorphous insulators on GaN and silicon carbide", "design": {"channel": "GaN", "host": "Si", "guest": "B", "share": 0.1, "nitrogen": 0.2}, "what": "one periodic stack of amorphous Si₀.₉B₀.₁O₁.₄₂N₀.₃₅ and GaN(0001), with two interfaces", "formula": "Ga120B5H18N139O76Si44", "method": "Quenched from the melt with the learned potential PET-MAD, and partly relaxed in r²SCAN with the channel's inner planes held. The barriers use this stack's line-up, HSE06 edges for the channel, and dielectric-dependent PBE0 edges for the vibrating glass. The channel is two mirrored halves, whose backs are capped with hydrogen and face each other across a gap.", "check_against_measurements": {"summary": "Barriers for holes were compared with 18 photoemission values from three groups, mostly of simple oxides on GaN. A change of insulator within one group's values was 0.63 eV off, against 1.03 eV for predicting no change, but among the metal oxides alone it was hardly better than predicting no change. Barriers for electrons failed the same check (1.6 eV off, no better than no change), and oxynitrides, the interface's own dipole and the other properties are unchecked.", "properties": {"barrier for holes": {"bar": "missed, with an error in a change of 0.63 eV, where 0.5 was allowed and predicting no change gives 1.03", "least_change_taken_as_resolved": "0.65 eV"}}, "failed": {"barrier for electrons": "an error in a change of 1.63 eV, against a bar of 0.50 and 1.60 for predicting no change"}}, "known_limit": "Against 12 measured cases on GaN and SiC, ten of this method's conduction edges were within about 0.8 eV, as often high as low. MgO's was about 3 eV too low, and that of an oxide of Al and Ti 1.5 eV too high. So a change in the barrier for electrons between insulators was no better than predicting none.", "caveats": ["By our own rule, a cell is partly crystallised if its cations' strongest Bragg peak is over half a perfect crystal's. Glassy ones have 0.15 to 0.4 of it, and some lie between.", "The hybrid's gaps of these glasses can miss those of real films by about 2 eV either way. Silica's is 9.9 eV against a measured 8.9 (Afanas'ev and Stesmans, 2000), and MgO's barriers on GaN are 2.3 eV for holes and 0.1 for electrons, against a measured 1.2 and 2.8 (Supardan and colleagues, 2019)."], "against_photoemission": "This very pair wasn't compared. In the check's SiO₂ on GaN, the barrier for holes is within 0.1 eV of the median of 2 series of measurements (whose values span 1.2 eV). Nitrogen moves the valence edge, and this design may miss by another amount.", "quench_ps": 13.8, "partly_crystallised": false, "strongest_bragg_peak_of_the_cations": 0.355, "barriers_ev": {"electrons": null, "holes": null}, "r2scan_gap_at_one_k_point_ev": 0.05, "largest_force_left_ev_angstrom": 0.117, "structure_from_learned_potential": {"lattice_angstrom": [[9.567, 5.524, 0.0], [-9.567, 5.524, 0.0], [0.0, 0.0, 48.929]], "sites_fractional": [["Ga", 0.0069, 0.4989, 0.5752], ["Ga", 0.1746, 0.834, 0.5744], ["Ga", 0.0117, 0.0009, 0.5711], ["Ga", 0.1662, 0.3227, 0.5782], ["Ga", 0.335, 0.6674, 0.5746], ["Ga", 0.3446, 0.1763, 0.5732], ["Ga", 0.5121, 0.5068, 0.5771], ["Ga", 0.6739, 0.8429, 0.5692], ["Ga", 0.5018, 0.0015, 0.5745], ["Ga", 0.6707, 0.3374, 0.5684], ["Ga", 0.8381, 0.6716, 0.5681], ["Ga", 0.8303, 0.158, 0.5725], ["N", 0.1675, 0.6645, 0.5603], ["N", 0.3367, 0.005, 0.5602], ["N", 0.1736, 0.1679, 0.5599], ["N", 0.3357, 0.4962, 0.5644], ["N", 0.5042, 0.8354, 0.5603], ["N", 0.5111, 0.345, 0.5591], ["N", 0.6733, 0.6744, 0.5589], ["N", 0.8458, 0.0006, 0.5586], ["N", 0.668, 0.169, 0.5605], ["N", 0.8404, 0.5036, 0.5611], ["N", 0.0076, 0.8332, 0.5601], ["N", 0.0017, 0.3274, 0.5625], ["Ga", 0.1668, 0.6666, 0.5206], ["Ga", 0.3335, 0.001, 0.5206], ["Ga", 0.1683, 0.1682, 0.5202], ["Ga", 0.3332, 0.4988, 0.5223], ["Ga", 0.4991, 0.8332, 0.5201], ["Ga", 0.5001, 0.3348, 0.5196], ["Ga", 0.6657, 0.6664, 0.5191], ["Ga", 0.8353, 0.0002, 0.5189], ["Ga", 0.6659, 0.1654, 0.5197], ["Ga", 0.8354, 0.5002, 0.5194], ["Ga", 0.0027, 0.8346, 0.5194], ["Ga", 0.0015, 0.3326, 0.5214], ["N", 0.0, 0.5, 0.5073], ["N", 0.1667, 0.8333, 0.5073], ["N", 0.0, 0.0, 0.5073], ["N", 0.1667, 0.3333, 0.5073], ["N", 0.3333, 0.6667, 0.5073], ["N", 0.3333, 0.1667, 0.5073], ["N", 0.5, 0.5, 0.5073], ["N", 0.6667, 0.8333, 0.5073], ["N", 0.5, 0.0, 0.5073], ["N", 0.6667, 0.3333, 0.5073], ["N", 0.8333, 0.6667, 0.5073], ["N", 0.8333, 0.1667, 0.5073], ["Ga", 0.0, 0.5, 0.4673], ["Ga", 0.1667, 0.8333, 0.4673], ["Ga", 0.0, 0.0, 0.4673], ["Ga", 0.1667, 0.3333, 0.4673], ["Ga", 0.3333, 0.6667, 0.4673], ["Ga", 0.3333, 0.1667, 0.4673], ["Ga", 0.5, 0.5, 0.4673], ["Ga", 0.6667, 0.8333, 0.4673], ["Ga", 0.5, 0.0, 0.4673], ["Ga", 0.6667, 0.3333, 0.4673], ["Ga", 0.8333, 0.6667, 0.4673], ["Ga", 0.8333, 0.1667, 0.4673], ["N", 0.1667, 0.6667, 0.4542], ["N", 0.3333, 1.0, 0.4542], ["N", 0.1667, 0.1667, 0.4542], ["N", 0.3333, 0.5, 0.4542], ["N", 0.5, 0.8333, 0.4542], ["N", 0.5, 0.3333, 0.4542], ["N", 0.6667, 0.6667, 0.4542], ["N", 0.8333, 1.0, 0.4542], ["N", 0.6667, 0.1667, 0.4542], ["N", 0.8333, 0.5, 0.4542], ["N", 0.0, 0.8333, 0.4542], ["N", 1.0, 0.3333, 0.4542], ["Ga", 0.1667, 0.6667, 0.4142], ["Ga", 0.3333, 1.0, 0.4142], ["Ga", 0.1667, 0.1667, 0.4142], ["Ga", 0.3333, 0.5, 0.4142], ["Ga", 0.5, 0.8333, 0.4142], ["Ga", 0.5, 0.3333, 0.4142], ["Ga", 0.6667, 0.6667, 0.4142], ["Ga", 0.8333, 1.0, 0.4142], ["Ga", 0.6667, 0.1667, 0.4142], ["Ga", 0.8333, 0.5, 0.4142], ["Ga", 0.0, 0.8333, 0.4142], ["Ga", 1.0, 0.3333, 0.4142], ["N", 0.0, 0.5, 0.4011], ["N", 0.1667, 0.8333, 0.4011], ["N", 0.0, 0.0, 0.4011], ["N", 0.1667, 0.3333, 0.4011], ["N", 0.3333, 0.6667, 0.4011], ["N", 0.3333, 0.1667, 0.4011], ["N", 0.5, 0.5, 0.4011], ["N", 0.6667, 0.8333, 0.4011], ["N", 0.5, 0.0, 0.4011], ["N", 0.6667, 0.3333, 0.4011], ["N", 0.8333, 0.6667, 0.4011], ["N", 0.8333, 0.1667, 0.4011], ["Ga", 0.0, 0.5, 0.3611], ["Ga", 0.1667, 0.8333, 0.3611], ["Ga", 0.0, 0.0, 0.3611], ["Ga", 0.1667, 0.3333, 0.3611], ["Ga", 0.3333, 0.6667, 0.3611], ["Ga", 0.3333, 0.1667, 0.3611], ["Ga", 0.5, 0.5, 0.3611], ["Ga", 0.6667, 0.8333, 0.3611], ["Ga", 0.5, 0.0, 0.3611], ["Ga", 0.6667, 0.3333, 0.3611], ["Ga", 0.8333, 0.6667, 0.3611], ["Ga", 0.8333, 0.1667, 0.3611], ["N", 0.1667, 0.6667, 0.348], ["N", 0.3333, 1.0, 0.348], ["N", 0.1667, 0.1667, 0.348], ["N", 0.3333, 0.5, 0.348], ["N", 0.5, 0.8333, 0.348], ["N", 0.5, 0.3333, 0.348], ["N", 0.6667, 0.6667, 0.348], ["N", 0.8333, 1.0, 0.348], ["N", 0.6667, 0.1667, 0.348], ["N", 0.8333, 0.5, 0.348], ["N", 0.0, 0.8333, 0.348], ["N", 1.0, 0.3333, 0.348], ["H", 0.3333, 1.0, 0.3272], ["H", 0.1667, 0.1667, 0.3272], ["H", 0.3333, 0.5, 0.3272], ["H", 0.5, 0.8333, 0.3272], ["H", 0.6667, 0.6667, 0.3272], ["H", 0.6667, 0.1667, 0.3272], ["H", 0.8333, 0.5, 0.3272], ["H", 0.0, 0.8333, 0.3272], ["H", 1.0, 0.3333, 0.3272], ["Ga", 0.9848, 0.4835, 0.9972], ["Ga", 0.159, 0.823, 0.0045], ["Ga", 0.0001, 0.0048, 0.0035], ["Ga", 0.1625, 0.3332, 0.9991], ["Ga", 0.3292, 0.6736, 0.003], ["Ga", 0.3296, 0.1637, 0.9987], ["Ga", 0.501, 0.5086, 0.999], ["Ga", 0.6578, 0.8389, 0.0001], ["Ga", 0.4894, 0.0019, 0.9983], ["Ga", 0.6605, 0.3341, 0.0011], ["Ga", 0.8265, 0.6709, 0.004], ["Ga", 0.8222, 0.1614, 0.0005], ["N", 0.1489, 0.6505, 0.0142], ["N", 0.3244, 0.9963, 0.0133], ["N", 0.1676, 0.1706, 0.0134], ["N", 0.3301, 0.5031, 0.0116], ["N", 0.4977, 0.8411, 0.0145], ["N", 0.4934, 0.3357, 0.0118], ["N", 0.6619, 0.6734, 0.0146], ["N", 0.8302, 0.0003, 0.0127], ["N", 0.6595, 0.1659, 0.0137], ["N", 0.8309, 0.5033, 0.0125], ["N", 0.9973, 0.8361, 0.0147], ["N", 0.9925, 0.3256, 0.013], ["Ga", 0.1636, 0.663, 0.0538], ["Ga", 0.334, 0.0006, 0.0533], ["Ga", 0.1682, 0.1683, 0.0533], ["Ga", 0.3332, 0.5, 0.0526], ["Ga", 0.5006, 0.8353, 0.0536], ["Ga", 0.4991, 0.3339, 0.0525], ["Ga", 0.6652, 0.6675, 0.0539], ["Ga", 0.8322, 0.0001, 0.0534], ["Ga", 0.6655, 0.166, 0.0532], ["Ga", 0.8343, 0.5, 0.053], ["Ga", 0.9999, 0.8338, 0.0546], ["Ga", 0.9994, 0.3327, 0.0529], ["N", 0.0, 0.5, 0.0662], ["N", 0.1667, 0.8333, 0.0662], ["N", 0.0, 0.0, 0.0662], ["N", 0.1667, 0.3333, 0.0662], ["N", 0.3333, 0.6667, 0.0662], ["N", 0.3333, 0.1667, 0.0662], ["N", 0.5, 0.5, 0.0662], ["N", 0.6667, 0.8333, 0.0662], ["N", 0.5, 0.0, 0.0662], ["N", 0.6667, 0.3333, 0.0662], ["N", 0.8333, 0.6667, 0.0662], ["N", 0.8333, 0.1667, 0.0662], ["Ga", 0.0, 0.5, 0.1062], ["Ga", 0.1667, 0.8333, 0.1062], ["Ga", 0.0, 0.0, 0.1062], ["Ga", 0.1667, 0.3333, 0.1062], ["Ga", 0.3333, 0.6667, 0.1062], ["Ga", 0.3333, 0.1667, 0.1062], ["Ga", 0.5, 0.5, 0.1062], ["Ga", 0.6667, 0.8333, 0.1062], ["Ga", 0.5, 0.0, 0.1062], ["Ga", 0.6667, 0.3333, 0.1062], ["Ga", 0.8333, 0.6667, 0.1062], ["Ga", 0.8333, 0.1667, 0.1062], ["N", 0.1667, 0.6667, 0.1192], ["N", 0.3333, 1.0, 0.1192], ["N", 0.1667, 0.1667, 0.1192], ["N", 0.3333, 0.5, 0.1192], ["N", 0.5, 0.8333, 0.1192], ["N", 0.5, 0.3333, 0.1192], ["N", 0.6667, 0.6667, 0.1192], ["N", 0.8333, 1.0, 0.1192], ["N", 0.6667, 0.1667, 0.1192], ["N", 0.8333, 0.5, 0.1192], ["N", 0.0, 0.8333, 0.1192], ["N", 1.0, 0.3333, 0.1192], ["Ga", 0.1667, 0.6667, 0.1592], ["Ga", 0.3333, 1.0, 0.1592], ["Ga", 0.1667, 0.1667, 0.1592], ["Ga", 0.3333, 0.5, 0.1592], ["Ga", 0.5, 0.8333, 0.1592], ["Ga", 0.5, 0.3333, 0.1592], ["Ga", 0.6667, 0.6667, 0.1592], ["Ga", 0.8333, 1.0, 0.1592], ["Ga", 0.6667, 0.1667, 0.1592], ["Ga", 0.8333, 0.5, 0.1592], ["Ga", 0.0, 0.8333, 0.1592], ["Ga", 1.0, 0.3333, 0.1592], ["N", 0.0, 0.5, 0.1723], ["N", 0.1667, 0.8333, 0.1723], ["N", 0.0, 0.0, 0.1723], ["N", 0.1667, 0.3333, 0.1723], ["N", 0.3333, 0.6667, 0.1723], ["N", 0.3333, 0.1667, 0.1723], ["N", 0.5, 0.5, 0.1723], ["N", 0.6667, 0.8333, 0.1723], ["N", 0.5, 0.0, 0.1723], ["N", 0.6667, 0.3333, 0.1723], ["N", 0.8333, 0.6667, 0.1723], ["N", 0.8333, 0.1667, 0.1723], ["Ga", 0.0, 0.5, 0.2123], ["Ga", 0.1667, 0.8333, 0.2123], ["Ga", 0.0, 0.0, 0.2123], ["Ga", 0.1667, 0.3333, 0.2123], ["Ga", 0.3333, 0.6667, 0.2123], ["Ga", 0.3333, 0.1667, 0.2123], ["Ga", 0.5, 0.5, 0.2123], ["Ga", 0.6667, 0.8333, 0.2123], ["Ga", 0.5, 0.0, 0.2123], ["Ga", 0.6667, 0.3333, 0.2123], ["Ga", 0.8333, 0.6667, 0.2123], ["Ga", 0.8333, 0.1667, 0.2123], ["N", 0.1667, 0.6667, 0.2254], ["N", 0.3333, 1.0, 0.2254], ["N", 0.1667, 0.1667, 0.2254], ["N", 0.3333, 0.5, 0.2254], ["N", 0.5, 0.8333, 0.2254], ["N", 0.5, 0.3333, 0.2254], ["N", 0.6667, 0.6667, 0.2254], ["N", 0.8333, 1.0, 0.2254], ["N", 0.6667, 0.1667, 0.2254], ["N", 0.8333, 0.5, 0.2254], ["N", 0.0, 0.8333, 0.2254], ["N", 1.0, 0.3333, 0.2254], ["H", 0.3333, 1.0, 0.2463], ["H", 0.1667, 0.1667, 0.2463], ["H", 0.3333, 0.5, 0.2463], ["H", 0.5, 0.8333, 0.2463], ["H", 0.6667, 0.6667, 0.2463], ["H", 0.6667, 0.1667, 0.2463], ["H", 0.8333, 0.5, 0.2463], ["H", 0.0, 0.8333, 0.2463], ["H", 1.0, 0.3333, 0.2463], ["O", 0.1035, 0.3756, 0.9096], ["O", 0.5133, 0.2411, 0.7871], ["O", 0.6951, 0.845, 0.8363], ["O", 0.9535, 0.2917, 0.7637], ["O", 0.5284, 0.8461, 0.6975], ["O", 0.933, 0.1599, 0.7171], ["Si", 0.9673, 0.0311, 0.7113], ["B", 0.6226, 0.3249, 0.7155], ["Si", 0.8057, 0.4648, 0.8701], ["O", 0.8326, 0.7464, 0.9667], ["N", 0.0194, 0.8671, 0.7853], ["O", 0.4024, 0.3368, 0.7639], ["O", 0.1015, 0.1119, 0.6908], ["Si", 0.619, 0.1902, 0.7958], ["O", 0.5584, 0.9401, 0.9147], ["O", 0.0857, 0.7696, 0.9658], ["O", 0.9241, 0.483, 0.6639], ["Si", 0.3702, 0.0478, 0.9404], ["O", 0.7596, 0.1299, 0.9604], ["B", 0.4919, 0.2868, 0.7622], ["N", 0.1783, 0.0572, 0.8635], ["N", 0.8215, 0.5857, 0.8952], ["Si", 0.8506, 0.7467, 0.7778], ["O", 0.9239, 0.4028, 0.7155], ["N", 0.1508, 0.1596, 0.9143], ["Si", 0.2559, 0.5473, 0.7539], ["N", 0.3704, 0.2969, 0.8714], ["O", 0.956, 0.9784, 0.8282], ["Si", 0.7728, 0.087, 0.6341], ["O", 0.4186, 0.9255, 0.8616], ["Si", 0.8679, 0.482, 0.6949], ["O", 0.3236, 0.7686, 0.9726], ["O", 0.5083, 0.7053, 0.6529], ["O", 0.553, 0.571, 0.9634], ["O", 0.2685, 0.6351, 0.8199], ["O", 0.3816, 0.6481, 0.7335], ["Si", 0.0482, 0.8593, 0.628], ["O", 0.459, 0.987, 0.6103], ["Si", 0.514, 0.8441, 0.6651], ["N", 0.9539, 0.402, 0.9586], ["Si", 0.7341, 0.5843, 0.6289], ["N", 0.56, 0.2917, 0.7381], ["Si", 0.2172, 0.7439, 0.9487], ["O", 0.7505, 0.4472, 0.6229], ["Si", 0.5364, 0.4238, 0.8763], ["N", 0.1426, 0.2505, 0.6159], ["Si", 0.9343, 0.7812, 0.7203], ["N", 0.5984, 0.5845, 0.611], ["N", 0.2899, 0.4712, 0.7823], ["Si", 0.4004, 0.9772, 0.8309], ["Si", 0.1137, 0.0091, 0.7651], ["O", 0.2193, 0.6604, 0.7687], ["O", 0.5518, 0.0529, 0.8158], ["N", 0.3038, 0.1362, 0.9598], ["O", 0.0333, 0.004, 0.9632], ["O", 0.6967, 0.3637, 0.6933], ["Si", 0.8101, 0.9402, 0.8127], ["N", 0.008, 0.9655, 0.7382], ["O", 0.7938, 0.5972, 0.7954], ["Si", 0.5435, 0.9295, 0.8807], ["Si", 0.7843, 0.2082, 0.8931], ["O", 0.3735, 0.8468, 0.6553], ["Si", 0.0985, 0.4183, 0.9415], ["O", 0.6792, 0.082, 0.8733], ["O", 0.904, 0.875, 0.8773], ["O", 0.6105, 0.8654, 0.7481], ["Si", 0.2801, 0.3107, 0.7851], ["O", 0.6035, 0.5879, 0.8666], ["O", 0.5673, 0.4445, 0.9095], ["Si", 0.1936, 0.6967, 0.8001], ["Si", 0.0097, 0.0127, 0.859], ["O", 0.662, 0.5822, 0.6582], ["Si", 0.9924, 0.8417, 0.9539], ["Si", 0.8726, 0.7605, 0.9003], ["Si", 0.9861, 0.3143, 0.7309], ["O", 0.7981, 0.2436, 0.637], ["O", 0.2618, 0.022, 0.754], ["N", 0.1563, 0.3123, 0.96], ["B", 0.6194, 0.8107, 0.7727], ["O", 0.1795, 0.5927, 0.9371], ["O", 0.0851, 0.9081, 0.6592], ["Si", 0.2564, 0.9328, 0.7266], ["O", 0.4969, 0.741, 0.7875], ["Si", 0.1759, 0.1723, 0.9489], ["Si", 0.2983, 0.2791, 0.6306], ["Si", 0.041, 0.2136, 0.8998], ["Si", 0.5238, 0.5769, 0.6429], ["O", 0.8761, 0.8677, 0.6987], ["Si", 0.2717, 0.1526, 0.8923], ["O", 0.7206, 0.2503, 0.9191], ["N", 0.1752, 0.8397, 0.6135], ["O", 0.028, 0.6022, 0.802], ["O", 0.6557, 0.9804, 0.6544], ["Si", 0.6082, 0.9785, 0.9467], ["O", 0.6879, 0.3428, 0.9645], ["O", 0.8276, 0.697, 0.7461], ["N", 0.7194, 0.7002, 0.9188], ["O", 0.8787, 0.1518, 0.9092], ["O", 0.3839, 0.1138, 0.8326], ["N", 0.7898, 0.3306, 0.8043], ["Si", 0.8649, 0.5129, 0.8098], ["O", 0.2869, 0.0259, 0.6982], ["O", 0.6378, 0.3685, 0.8646], ["B", 0.694, 0.5633, 0.9098], ["O", 0.737, 0.0392, 0.6022], ["O", 0.92, 0.0874, 0.6395], ["Si", 0.5766, 0.7042, 0.8514], ["O", 0.2823, 0.1664, 0.6535], ["O", 0.3768, 0.8904, 0.7314], ["O", 0.0291, 0.9909, 0.6117], ["N", 0.7525, 0.8303, 0.7847], ["O", 0.6818, 0.136, 0.7714], ["O", 0.4651, 0.5912, 0.8301], ["O", 0.0988, 0.8034, 0.7226], ["O", 0.2746, 0.859, 0.8117], ["O", 0.8632, 0.3567, 0.8769], ["Si", 0.3038, 0.1918, 0.8425], ["O", 0.8404, 0.0984, 0.8055], ["Si", 0.8353, 0.2171, 0.7862], ["Si", 0.4713, 0.8155, 0.7284], ["O", 0.8894, 0.7222, 0.622], ["O", 0.2689, 0.8799, 0.93], ["Si", 0.3817, 0.6061, 0.8048], ["O", 0.3912, 0.2684, 0.6062], ["N", 0.6451, 0.8529, 0.9601], ["O", 0.1455, 0.1633, 0.7763], ["O", 0.8744, 0.5473, 0.8426], ["O", 0.9945, 0.4735, 0.612], ["O", 0.3761, 0.1167, 0.9099], ["Si", 0.6676, 0.717, 0.9503], ["B", 0.0301, 0.1161, 0.6233], ["N", 0.4965, 0.0336, 0.9592], ["O", 0.153, 0.4232, 0.7332], ["O", 0.0143, 0.1596, 0.8684], ["O", 0.3762, 0.4329, 0.6449], ["Si", 0.7824, 0.2899, 0.95], ["O", 0.0033, 0.8366, 0.9217], ["O", 0.8842, 0.6299, 0.7016], ["Si", 0.1918, 0.0514, 0.6765], ["Si", 0.331, 0.8443, 0.6231], ["Si", 0.8727, 0.4121, 0.6343], ["O", 0.2931, 0.283, 0.818], ["O", 0.5304, 0.7784, 0.8749], ["O", 0.3284, 0.7073, 0.6101]]}, "structure_after_r2scan": {"lattice_angstrom": [[9.567, 5.524, 0.0], [-9.567, 5.524, 0.0], [0.0, 0.0, 48.929]], "sites_fractional": [["Ga", 0.0058, 0.4972, 0.5748], ["Ga", 0.1745, 0.8322, 0.5736], ["Ga", 0.0126, 0.9998, 0.5706], ["Ga", 0.1649, 0.3191, 0.5784], ["Ga", 0.3351, 0.6661, 0.5737], ["Ga", 0.3452, 0.175, 0.5728], ["Ga", 0.5101, 0.5072, 0.5757], ["Ga", 0.6751, 0.8477, 0.572], ["Ga", 0.4993, 0.9983, 0.5746], ["Ga", 0.6726, 0.3412, 0.5724], ["Ga", 0.8404, 0.6733, 0.5703], ["Ga", 0.8272, 0.153, 0.572], ["N", 0.1667, 0.6621, 0.5597], ["N", 0.3366, 0.0038, 0.5599], ["N", 0.1748, 0.1671, 0.5596], ["N", 0.3331, 0.4937, 0.5637], ["N", 0.504, 0.8345, 0.5599], ["N", 0.5129, 0.3448, 0.5593], ["N", 0.6761, 0.6786, 0.5599], ["N", 0.848, 0.0009, 0.558], ["N", 0.6676, 0.1702, 0.5617], ["N", 0.8405, 0.5047, 0.5609], ["N", 0.0084, 0.8328, 0.5597], ["N", 0.0003, 0.3245, 0.5626], ["Ga", 0.1665, 0.6661, 0.5204], ["Ga", 0.3336, 0.0008, 0.5205], ["Ga", 0.1683, 0.168, 0.5202], ["Ga", 0.3327, 0.4982, 0.5221], ["Ga", 0.4998, 0.8332, 0.5203], ["Ga", 0.5015, 0.3351, 0.52], ["Ga", 0.667, 0.668, 0.5201], ["Ga", 0.835, 0.9996, 0.519], ["Ga", 0.6657, 0.1667, 0.5206], ["Ga", 0.8347, 0.5002, 0.5202], ["Ga", 0.0018, 0.8337, 0.5196], ["Ga", 0.0014, 0.3321, 0.5215], ["N", 0.0, 0.5, 0.5073], ["N", 0.1667, 0.8333, 0.5073], ["N", 0.0, 0.0, 0.5073], ["N", 0.1667, 0.3333, 0.5073], ["N", 0.3333, 0.6667, 0.5073], ["N", 0.3333, 0.1667, 0.5073], ["N", 0.5, 0.5, 0.5073], ["N", 0.6667, 0.8333, 0.5073], ["N", 0.5, 0.0, 0.5073], ["N", 0.6667, 0.3333, 0.5073], ["N", 0.8333, 0.6667, 0.5073], ["N", 0.8333, 0.1667, 0.5073], ["Ga", 0.0, 0.5, 0.4673], ["Ga", 0.1667, 0.8333, 0.4673], ["Ga", 0.0, 0.0, 0.4673], ["Ga", 0.1667, 0.3333, 0.4673], ["Ga", 0.3333, 0.6667, 0.4673], ["Ga", 0.3333, 0.1667, 0.4673], ["Ga", 0.5, 0.5, 0.4673], ["Ga", 0.6667, 0.8333, 0.4673], ["Ga", 0.5, 0.0, 0.4673], ["Ga", 0.6667, 0.3333, 0.4673], ["Ga", 0.8333, 0.6667, 0.4673], ["Ga", 0.8333, 0.1667, 0.4673], ["N", 0.1667, 0.6667, 0.4542], ["N", 0.3333, 1.0, 0.4542], ["N", 0.1667, 0.1667, 0.4542], ["N", 0.3333, 0.5, 0.4542], ["N", 0.5, 0.8333, 0.4542], ["N", 0.5, 0.3333, 0.4542], ["N", 0.6667, 0.6667, 0.4542], ["N", 0.8333, 1.0, 0.4542], ["N", 0.6667, 0.1667, 0.4542], ["N", 0.8333, 0.5, 0.4542], ["N", 0.0, 0.8333, 0.4542], ["N", 1.0, 0.3333, 0.4542], ["Ga", 0.1667, 0.6667, 0.4142], ["Ga", 0.3333, 1.0, 0.4142], ["Ga", 0.1667, 0.1667, 0.4142], ["Ga", 0.3333, 0.5, 0.4142], ["Ga", 0.5, 0.8333, 0.4142], ["Ga", 0.5, 0.3333, 0.4142], ["Ga", 0.6667, 0.6667, 0.4142], ["Ga", 0.8333, 1.0, 0.4142], ["Ga", 0.6667, 0.1667, 0.4142], ["Ga", 0.8333, 0.5, 0.4142], ["Ga", 0.0, 0.8333, 0.4142], ["Ga", 1.0, 0.3333, 0.4142], ["N", 0.0, 0.5, 0.4011], ["N", 0.1667, 0.8333, 0.4011], ["N", 0.0, 0.0, 0.4011], ["N", 0.1667, 0.3333, 0.4011], ["N", 0.3333, 0.6667, 0.4011], ["N", 0.3333, 0.1667, 0.4011], ["N", 0.5, 0.5, 0.4011], ["N", 0.6667, 0.8333, 0.4011], ["N", 0.5, 0.0, 0.4011], ["N", 0.6667, 0.3333, 0.4011], ["N", 0.8333, 0.6667, 0.4011], ["N", 0.8333, 0.1667, 0.4011], ["Ga", 0.0, 0.5, 0.3611], ["Ga", 0.1667, 0.8333, 0.3611], ["Ga", 0.0, 0.0, 0.3611], ["Ga", 0.1667, 0.3333, 0.3611], ["Ga", 0.3333, 0.6667, 0.3611], ["Ga", 0.3333, 0.1667, 0.3611], ["Ga", 0.5, 0.5, 0.3611], ["Ga", 0.6667, 0.8333, 0.3611], ["Ga", 0.5, 0.0, 0.3611], ["Ga", 0.6667, 0.3333, 0.3611], ["Ga", 0.8333, 0.6667, 0.3611], ["Ga", 0.8333, 0.1667, 0.3611], ["N", 0.1667, 0.6667, 0.348], ["N", 0.3333, 1.0, 0.348], ["N", 0.1667, 0.1667, 0.348], ["N", 0.3333, 0.5, 0.348], ["N", 0.5, 0.8333, 0.348], ["N", 0.5, 0.3333, 0.348], ["N", 0.6667, 0.6667, 0.348], ["N", 0.8333, 1.0, 0.348], ["N", 0.6667, 0.1667, 0.348], ["N", 0.8333, 0.5, 0.348], ["N", 0.0, 0.8333, 0.348], ["N", 1.0, 0.3333, 0.348], ["H", 0.3333, 1.0, 0.3272], ["H", 0.1667, 0.1667, 0.3272], ["H", 0.3333, 0.5, 0.3272], ["H", 0.5, 0.8333, 0.3272], ["H", 0.6667, 0.6667, 0.3272], ["H", 0.6667, 0.1667, 0.3272], ["H", 0.8333, 0.5, 0.3272], ["H", 0.0, 0.8333, 0.3272], ["H", 1.0, 0.3333, 0.3272], ["Ga", 0.9808, 0.4787, 0.9967], ["Ga", 0.1559, 0.8192, 0.004], ["Ga", 0.9974, 0.0005, 0.0028], ["Ga", 0.1593, 0.3286, 0.9987], ["Ga", 0.3265, 0.6701, 0.0027], ["Ga", 0.3263, 0.1593, 0.9981], ["Ga", 0.4979, 0.5042, 0.9989], ["Ga", 0.6555, 0.8345, 0.9994], ["Ga", 0.4873, 0.9989, 0.9977], ["Ga", 0.6574, 0.3301, 0.0007], ["Ga", 0.8236, 0.667, 0.0035], ["Ga", 0.8198, 0.158, 0.9996], ["N", 0.1463, 0.6476, 0.0141], ["N", 0.3222, 0.9926, 0.013], ["N", 0.1647, 0.1663, 0.0132], ["N", 0.3275, 0.4996, 0.0115], ["N", 0.4956, 0.8381, 0.0141], ["N", 0.4905, 0.3316, 0.0117], ["N", 0.6595, 0.6699, 0.0144], ["N", 0.8281, 0.9971, 0.0123], ["N", 0.6576, 0.1626, 0.0135], ["N", 0.828, 0.4998, 0.0123], ["N", 0.9946, 0.8325, 0.0145], ["N", 0.9903, 0.3225, 0.0129], ["Ga", 0.1633, 0.6627, 0.0537], ["Ga", 0.3337, 0.0002, 0.053], ["Ga", 0.1677, 0.1678, 0.0531], ["Ga", 0.3327, 0.4995, 0.0525], ["Ga", 0.5005, 0.8354, 0.0533], ["Ga", 0.4986, 0.3333, 0.0524], ["Ga", 0.6649, 0.6674, 0.0537], ["Ga", 0.8319, 0.9999, 0.0531], ["Ga", 0.6653, 0.1656, 0.053], ["Ga", 0.834, 0.4996, 0.0528], ["Ga", 0.9995, 0.8336, 0.0543], ["Ga", 0.999, 0.3322, 0.0527], ["N", 0.0, 0.5, 0.0662], ["N", 0.1667, 0.8333, 0.0662], ["N", 0.0, 0.0, 0.0662], ["N", 0.1667, 0.3333, 0.0662], ["N", 0.3333, 0.6667, 0.0662], ["N", 0.3333, 0.1667, 0.0662], ["N", 0.5, 0.5, 0.0662], ["N", 0.6667, 0.8333, 0.0662], ["N", 0.5, 0.0, 0.0662], ["N", 0.6667, 0.3333, 0.0662], ["N", 0.8333, 0.6667, 0.0662], ["N", 0.8333, 0.1667, 0.0662], ["Ga", 0.0, 0.5, 0.1062], ["Ga", 0.1667, 0.8333, 0.1062], ["Ga", 0.0, 0.0, 0.1062], ["Ga", 0.1667, 0.3333, 0.1062], ["Ga", 0.3333, 0.6667, 0.1062], ["Ga", 0.3333, 0.1667, 0.1062], ["Ga", 0.5, 0.5, 0.1062], ["Ga", 0.6667, 0.8333, 0.1062], ["Ga", 0.5, 0.0, 0.1062], ["Ga", 0.6667, 0.3333, 0.1062], ["Ga", 0.8333, 0.6667, 0.1062], ["Ga", 0.8333, 0.1667, 0.1062], ["N", 0.1667, 0.6667, 0.1192], ["N", 0.3333, 1.0, 0.1192], ["N", 0.1667, 0.1667, 0.1192], ["N", 0.3333, 0.5, 0.1192], ["N", 0.5, 0.8333, 0.1192], ["N", 0.5, 0.3333, 0.1192], ["N", 0.6667, 0.6667, 0.1192], ["N", 0.8333, 1.0, 0.1192], ["N", 0.6667, 0.1667, 0.1192], ["N", 0.8333, 0.5, 0.1192], ["N", 0.0, 0.8333, 0.1192], ["N", 1.0, 0.3333, 0.1192], ["Ga", 0.1667, 0.6667, 0.1592], ["Ga", 0.3333, 1.0, 0.1592], ["Ga", 0.1667, 0.1667, 0.1592], ["Ga", 0.3333, 0.5, 0.1592], ["Ga", 0.5, 0.8333, 0.1592], ["Ga", 0.5, 0.3333, 0.1592], ["Ga", 0.6667, 0.6667, 0.1592], ["Ga", 0.8333, 1.0, 0.1592], ["Ga", 0.6667, 0.1667, 0.1592], ["Ga", 0.8333, 0.5, 0.1592], ["Ga", 0.0, 0.8333, 0.1592], ["Ga", 1.0, 0.3333, 0.1592], ["N", 0.0, 0.5, 0.1723], ["N", 0.1667, 0.8333, 0.1723], ["N", 0.0, 0.0, 0.1723], ["N", 0.1667, 0.3333, 0.1723], ["N", 0.3333, 0.6667, 0.1723], ["N", 0.3333, 0.1667, 0.1723], ["N", 0.5, 0.5, 0.1723], ["N", 0.6667, 0.8333, 0.1723], ["N", 0.5, 0.0, 0.1723], ["N", 0.6667, 0.3333, 0.1723], ["N", 0.8333, 0.6667, 0.1723], ["N", 0.8333, 0.1667, 0.1723], ["Ga", 0.0, 0.5, 0.2123], ["Ga", 0.1667, 0.8333, 0.2123], ["Ga", 0.0, 0.0, 0.2123], ["Ga", 0.1667, 0.3333, 0.2123], ["Ga", 0.3333, 0.6667, 0.2123], ["Ga", 0.3333, 0.1667, 0.2123], ["Ga", 0.5, 0.5, 0.2123], ["Ga", 0.6667, 0.8333, 0.2123], ["Ga", 0.5, 0.0, 0.2123], ["Ga", 0.6667, 0.3333, 0.2123], ["Ga", 0.8333, 0.6667, 0.2123], ["Ga", 0.8333, 0.1667, 0.2123], ["N", 0.1667, 0.6667, 0.2254], ["N", 0.3333, 1.0, 0.2254], ["N", 0.1667, 0.1667, 0.2254], ["N", 0.3333, 0.5, 0.2254], ["N", 0.5, 0.8333, 0.2254], ["N", 0.5, 0.3333, 0.2254], ["N", 0.6667, 0.6667, 0.2254], ["N", 0.8333, 1.0, 0.2254], ["N", 0.6667, 0.1667, 0.2254], ["N", 0.8333, 0.5, 0.2254], ["N", 0.0, 0.8333, 0.2254], ["N", 1.0, 0.3333, 0.2254], ["H", 0.3333, 1.0, 0.2463], ["H", 0.1667, 0.1667, 0.2463], ["H", 0.3333, 0.5, 0.2463], ["H", 0.5, 0.8333, 0.2463], ["H", 0.6667, 0.6667, 0.2463], ["H", 0.6667, 0.1667, 0.2463], ["H", 0.8333, 0.5, 0.2463], ["H", 0.0, 0.8333, 0.2463], ["H", 1.0, 0.3333, 0.2463], ["O", 0.0903, 0.3605, 0.9093], ["O", 0.497, 0.2218, 0.7867], ["O", 0.6794, 0.8205, 0.8346], ["O", 0.9276, 0.2599, 0.761], ["O", 0.5177, 0.8238, 0.6972], ["O", 0.921, 0.1388, 0.7141], ["Si", 0.9556, 0.0088, 0.7094], ["B", 0.5952, 0.301, 0.7148], ["Si", 0.7937, 0.4488, 0.8689], ["O", 0.8268, 0.7369, 0.9663], ["N", 0.0046, 0.8401, 0.7853], ["O", 0.3805, 0.312, 0.7635], ["O", 0.085, 0.0892, 0.6874], ["Si", 0.6, 0.1667, 0.7948], ["O", 0.5463, 0.9231, 0.9141], ["O", 0.0803, 0.7621, 0.9655], ["O", 0.8855, 0.4459, 0.6615], ["Si", 0.3614, 0.0372, 0.9396], ["O", 0.7493, 0.1181, 0.9604], ["B", 0.4699, 0.262, 0.7617], ["N", 0.1625, 0.0415, 0.8633], ["N", 0.8107, 0.5718, 0.894], ["Si", 0.8405, 0.7206, 0.7763], ["O", 0.8963, 0.3717, 0.7128], ["N", 0.1392, 0.147, 0.9139], ["Si", 0.236, 0.5252, 0.7529], ["N", 0.3578, 0.2805, 0.8705], ["O", 0.941, 0.9615, 0.8275], ["Si", 0.7561, 0.0616, 0.6317], ["O", 0.4033, 0.9088, 0.8614], ["Si", 0.8404, 0.4548, 0.6935], ["O", 0.3171, 0.7558, 0.9715], ["O", 0.5019, 0.6869, 0.6527], ["O", 0.547, 0.5608, 0.9633], ["O", 0.2606, 0.6204, 0.8186], ["O", 0.3633, 0.6234, 0.7323], ["Si", 0.0399, 0.8437, 0.6266], ["O", 0.4537, 0.9764, 0.6102], ["Si", 0.5041, 0.8246, 0.6651], ["N", 0.944, 0.3887, 0.9586], ["Si", 0.7224, 0.5661, 0.6262], ["N", 0.5323, 0.2593, 0.7373], ["Si", 0.2093, 0.7327, 0.948], ["O", 0.7321, 0.4246, 0.617], ["Si", 0.5238, 0.4069, 0.8757], ["N", 0.1409, 0.2372, 0.6155], ["Si", 0.9207, 0.761, 0.7188], ["N", 0.5864, 0.571, 0.6104], ["N", 0.2633, 0.4436, 0.7813], ["Si", 0.3813, 0.9563, 0.8303], ["Si", 0.0919, 0.9775, 0.7643], ["O", 0.2071, 0.6438, 0.7677], ["O", 0.5319, 0.0301, 0.8152], ["N", 0.2967, 0.127, 0.9594], ["O", 0.0267, 0.9944, 0.9627], ["O", 0.6687, 0.3435, 0.6923], ["Si", 0.7959, 0.9142, 0.8107], ["N", 0.9942, 0.9431, 0.7361], ["O", 0.7807, 0.5678, 0.793], ["Si", 0.5296, 0.912, 0.8796], ["Si", 0.7711, 0.1925, 0.8926], ["O", 0.3654, 0.8294, 0.6548], ["Si", 0.0888, 0.4062, 0.9409], ["O", 0.6657, 0.0657, 0.873], ["O", 0.8896, 0.8616, 0.877], ["O", 0.5947, 0.8403, 0.7474], ["Si", 0.255, 0.2829, 0.7841], ["O", 0.5899, 0.5706, 0.866], ["O", 0.5567, 0.4301, 0.909], ["Si", 0.1786, 0.6756, 0.7993], ["Si", 0.9945, 0.9971, 0.8581], ["O", 0.6604, 0.5628, 0.6564], ["Si", 0.9852, 0.8318, 0.953], ["Si", 0.8623, 0.7459, 0.8994], ["Si", 0.9646, 0.289, 0.7287], ["O", 0.7782, 0.2184, 0.6288], ["O", 0.2426, 0.9933, 0.7532], ["N", 0.1498, 0.3036, 0.9597], ["B", 0.6064, 0.781, 0.7713], ["O", 0.1669, 0.5803, 0.9364], ["O", 0.069, 0.8813, 0.658], ["Si", 0.2404, 0.9083, 0.7257], ["O", 0.4835, 0.7049, 0.7855], ["Si", 0.1695, 0.1639, 0.9481], ["Si", 0.2943, 0.2596, 0.6307], ["Si", 0.0276, 0.1985, 0.8992], ["Si", 0.5172, 0.5578, 0.6431], ["O", 0.8619, 0.8456, 0.6965], ["Si", 0.258, 0.1375, 0.8914], ["O", 0.7079, 0.234, 0.919], ["N", 0.17, 0.8286, 0.6124], ["O", 0.0147, 0.5695, 0.8013], ["O", 0.6446, 0.963, 0.6535], ["Si", 0.5981, 0.9653, 0.9457], ["O", 0.6794, 0.3326, 0.9642], ["O", 0.8153, 0.6723, 0.7443], ["N", 0.7105, 0.6861, 0.9184], ["O", 0.8657, 0.1366, 0.9089], ["O", 0.3647, 0.0927, 0.8319], ["N", 0.7729, 0.3032, 0.8027], ["Si", 0.85, 0.4851, 0.8081], ["O", 0.2722, 0.0026, 0.6972], ["O", 0.6254, 0.351, 0.8645], ["B", 0.6835, 0.5482, 0.9091], ["O", 0.7196, 0.0018, 0.6002], ["O", 0.909, 0.0768, 0.637], ["Si", 0.5599, 0.6829, 0.8499], ["O", 0.2699, 0.137, 0.6516], ["O", 0.3624, 0.8672, 0.7298], ["O", 0.0208, 0.9767, 0.6112], ["N", 0.74, 0.8032, 0.7831], ["O", 0.6564, 0.1076, 0.7701], ["O", 0.4456, 0.5649, 0.8297], ["O", 0.0839, 0.7787, 0.7204], ["O", 0.2543, 0.8366, 0.8118], ["O", 0.8511, 0.3411, 0.8767], ["Si", 0.2878, 0.1737, 0.8417], ["O", 0.819, 0.0689, 0.8029], ["Si", 0.8121, 0.1872, 0.7841], ["Si", 0.456, 0.7913, 0.728], ["O", 0.88, 0.7028, 0.6171], ["O", 0.2612, 0.8685, 0.9294], ["Si", 0.3643, 0.5786, 0.8036], ["O", 0.3905, 0.2537, 0.6066], ["N", 0.6386, 0.8426, 0.9596], ["O", 0.1244, 0.1335, 0.7755], ["O", 0.8589, 0.5244, 0.8409], ["O", 0.9842, 0.4643, 0.6113], ["O", 0.3631, 0.1036, 0.9093], ["Si", 0.6596, 0.7054, 0.9495], ["B", 0.0245, 0.1051, 0.6228], ["N", 0.4881, 0.0229, 0.9584], ["O", 0.1292, 0.4061, 0.7316], ["O", 0.0004, 0.1451, 0.8679], ["O", 0.3739, 0.4107, 0.6462], ["Si", 0.7719, 0.2775, 0.9496], ["O", 0.9939, 0.8235, 0.9209], ["O", 0.8696, 0.6077, 0.699], ["Si", 0.1772, 0.0263, 0.6754], ["Si", 0.3256, 0.8327, 0.6228], ["Si", 0.8525, 0.388, 0.6311], ["O", 0.2707, 0.2607, 0.8173], ["O", 0.5173, 0.7618, 0.8734], ["O", 0.3243, 0.6973, 0.6093]]}, "definitions": "The barrier for holes is the channel's valence edge less the insulator's, and that for electrons is the insulator's conduction edge less the channel's. By our own rule, the glass's valence edge passes over one filled level for every 20 anions, which in oxides usually puts it 0.2 to 0.7 eV under the highest, and with nitrogen can put it further. Its conduction edge passes over up to as many empty levels that are spread over fewer than ten atoms.", "notes_on_the_results": {"why_null": "Most of this design's stacks have no gap, so charge can cross their interfaces and pin the line-up. The mean barriers are left null, as are those of each stack with no gap."}, "run_times": ["r²SCAN and HSE06 on the channel's crystal (4 atoms): 11 s on 16 vCPUs (Intel Xeon).", "melt, quench and vibrations of the glass with PET-MAD, 6 runs (119 atoms): 2,211 to 2,917 s each on 4 vCPUs (AMD EPYC).", "r²SCAN relaxation of the glass in the DFT code, 6 runs (119 atoms): 170 to 788 s each on 16 vCPUs (Intel Xeon).", "levels of the glass in the DFT code, once with HSE06 and twice with dielectric-dependent PBE0, 6 runs (119 atoms): 222 to 330 s each on 16 vCPUs (AMD EPYC, Intel Xeon).", "melt and quench of the insulator on the channel with PET-MAD, 10 runs (312 atoms): 1,081 to 2,598 s each on 16 vCPUs (AMD EPYC, Intel Xeon).", "r²SCAN relaxation of the stack in the DFT code, 10 runs (402 atoms): 479 to 1,534 s each on 16 vCPUs (AMD EPYC, Intel Xeon)."]}